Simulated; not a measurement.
{"film": "amorphous In–Ga oxide (In:Ga = 1:1)", "defect": "a doubly ionised oxygen vacancy", "series": "Oxygen vacancies in whole cells of amorphous In–Ga–Zn oxides, from film to film", "method": "Plane-wave PAW DFT in our DFT code, at the one k-point (¼, ¼, ¼) and at the film's own fixed lattice. r²SCAN found the structures, with the middle of a smooth cutoff at 330 eV in the searches and then at 540 eV. HSE06, DD-PBE0 and HISS are single points at those structures, at 510 eV. DD-PBE0 has 1/ε∞ = 0.275 of exact exchange, by the film's calculated ε∞, and HISS is a double range-separated hybrid. An even number of electrons was relaxed without spin, and then tested for a lower magnetic state in r²SCAN, but not in the hybrids. \"HSE06, relaxed\" has each structure converged again in HSE06. The search alone was at the k-point (½, ½, ½). A site is named by the metals about its O in the perfect film. A vacancy's site is the O's place that is left over when all O are matched to those by the least movement. The vacancy was relaxed at every O, and again with each near O halfway into it. Further starts came from a learned potential, which relaxed nine hard shakes at every O, and annealed the 16 lowest sites for 16 ps at up to 900 K. The neutral vacancy was relaxed at every O and about the lowest ionised forms, with metals drawn together, but had no anneal of its own, which may raise the level. A neutral form counts only if it keeps its electrons, though one that gives them to the conduction band may lie lower. A minimum or a hop wasn't kept if its atoms that move over 0.5 Å (16 or more, for a neutral form) form a chain across the cell, and so join their own images. A glass can relax for good when it's disturbed. So at low or limiting minima the defect was undone and the film relaxed, and any gain of over 0.05 eV was added back there, and at each minimum that is nearer to that film than to the first. That test can miss a gain, so a low site may still owe some of its depth to one. It can also find a gain that a form hadn't taken, which puts that form too high. A vacancy's O was put back in its own place and in other holes, 24 of them for the lowest sites. A minimum's chain across the cell was counted from the first film. But once the search had ended, up to two refused minima of charge +2 were tested further, if they lay over 0.05 eV under the lowest and had no chain as counted from a film that had relaxed for good. Each was kept if it stayed that low after more tests for a gain, and also after allowing for its change against plain vacancies in a cell four times as large. A gain that those tests found was also added back at any kept minimum that is nearer to its film than to every earlier one. The table's energies are r²SCAN single points at 540 eV on the search's structures. An O's lowest minimum may also be one that the search for hops came upon, and the low sites were searched hardest. The cell's lowest were relaxed again at 540 eV. A linear fit of ours, of the hybrids' energies to interatomic distances, then picked any further minima of charge +2 that a hybrid might put under the lowest, and up to three of those were converged too. One was passed over if it lay in another relaxed film, or if its own or a neighbour's undoing showed a gain in r²SCAN, or by that fit one of over half its depth in a hybrid. No value is the fit's. A formation energy has the Fermi level at the same method's conduction edge, with the atoms at rest, counts O from ½O₂ and H from ½H₂, and has Kumagai and Oba's correction for a charge's images, as the mean over the cell's converged structures at that charge. The level is the Fermi level at which the lowest forms that were found at the two charges tie, wherever they lie in the cell. It's counted from that edge, so one in the gap is negative. Lengths, charges and harmonic wavenumbers are r²SCAN's. In, Ga and Zn count as bonded to O within 2.65, 2.35 and 2.5 Å, and to H within 2.45, 2.2 and 2.25. A bond to O is broken or made if it passes that by 0.15 Å on both sides.", "film's_making": "The film is modelled by 8 cubic, periodic and stoichiometric cells of 180 atoms, with no surface and no hydrogen of their own. A learned potential cooled each from a melt, at 10 K/ps from 1,900 to 700 K, at no pressure. r²SCAN relaxed the cells to zero pressure, though a cube keeps a shear stress of about 1 GPa, and aged them: it put a vacancy (neutral, and +2) or a proton at each O, or a hydride beside each metal atom, relaxed, undid that and relaxed again, and kept any form that was over 0.04 eV lower with no O–O or metal–metal bond. A wider search can still find lower ones. A sputtered or ALD film isn't made so, and its structure may differ.", "known_errors": "In six cells of different compositions, r²SCAN's search for the ionised vacancy went on with more starts at every O, about 65% more hops and a longer anneal at 1,000 K, which lowered the lowest site in two, by 0.05 and 0.15 eV (2 and 10% of the long-range barrier). None of those cells was of lowered density. A minimum that is nearer to several relaxed films than to the first takes the greatest of their gains, which may be too much. At the search's own sites every method takes r²SCAN's gain, which the lowest has in about a third of the cells. Some of a site's depth in a hybrid may be a gain of the film's that r²SCAN lacks. The remaining tests were of defects at single sites in such films. Forms in five compositions were relaxed again in cells eight times as large, in r²SCAN at the lower cutoff and with no new search. Some bare vacancies then gave their electrons to the band, and fell by 0.4 to 1.5 eV (30% of r²SCAN's gap or more), so the small cell can hold forms that a film wouldn't. They were all three neutral ones whose filled level lay within 0.3 eV of the conduction edge, three of 13 from there to 0.7, and seven of nine at +1 within 0.6, but none of 13 deeper forms. With electrons kept at the defect, 39 levels moved by 0.05 eV (root mean square; 4% of that gap), and 81 formation energies by 0.06, but 20 others, in which more than five atoms move over 0.5 Å, by 0.18 (15%). At the same structures, 16 r²SCAN levels differed in VASP by 0.04 eV, and 40 formation energies by 0.07 (root mean squares; 3 and 5% of the gap). From each method's conduction edge, 29 levels lay on average 0.57 eV higher in r²SCAN than in the RPA with G₀W₀'s edge, and 0.40 higher in HSE06 (19 and 14% of G₀W₀'s gap). DD-PBE0's and HISS's differed from the RPA's by 2 and 5% of it (root mean squares), though their gaps are 17% wider.", "lab_check": "We found no measured thermodynamic level or formation energy of this defect in an amorphous film, so those and their trends with composition are unchecked. In crystalline ZnO, each method makes the vacancy deep, with no stable +1 charge, as is observed. Its filled level's depth there was 32% (1.0 eV) less than its absorption peak's energy in HSE06, which misses our bar of 0.8 eV, and 9 to 11% less in DD-PBE0 and HISS. With no bar set, 53 neutral vacancies' filled levels in amorphous InGaZnO₄ were compared with the mean optical depths of states in two sorts of transistor, which were put down to vacancies only by comparison with DFT. On average HSE06's were 17 and 31% too shallow, DD-PBE0's 36 and 13% too deep, and HISS's within 15%. HSE06's gap of amorphous InGaZnO₄ is 21% under measured ones, and DD-PBE0's and HISS's are 8 to 9% over.", "cell": {"name": "cell 3", "atoms": "In36 Ga36 O108", "side_Å": 13.2, "film's_density_g/cm³": 6.02, "defects_per_cm³": "4e+20"}, "table_in_r²SCAN": {"columns": "the O that was taken out and its metals; after a plain relaxation, the O whose place is vacant, the furthest move of an atom in Å and the energy; and the energy of the lowest minimum that was found with the first O's place vacant. Energies are in eV, over the table's lowest.", "rows": ["72 In2Ga 72 1.1 0.08 0.00", "73 In2Ga2 72 2.8 0.08 1.08", "74 InGa2 74 0.9 0.78 0.74", "75 In4Ga 72 1.9 0.08 none", "76 InGa2 76 1.0 3.58 3.58", "77 In3Ga 77 0.4 2.28 2.28", "78 In2Ga 78 1.0 2.00 1.75", "79 InGa2 100 1.6 1.53 2.52", "80 In2Ga2 80 1.1 1.54 1.24", "81 In3Ga 81 0.7 2.33 1.55", "82 In2Ga2 82 0.7 2.24 1.90", "83 InGa2 83 1.0 2.20 2.20", "84 InGa2 84 1.1 2.92 2.92", "85 InGa2 85 1.4 0.98 0.81", "86 In2Ga 86 1.1 1.15 1.00", "87 Ga3 85 1.5 0.86 1.87", "88 In4 88 0.8 2.41 2.21", "89 InGa2 89 1.1 1.56 1.47", "90 In3Ga 131 2.4 0.98 none", "91 In2Ga 91 0.6 1.57 1.51", "92 In2Ga 92 1.1 2.09 1.80", "93 InGa2 93 1.6 2.02 2.01", "94 In3 72 2.4 0.32 2.39", "95 In2Ga 95 1.1 2.26 2.26", "96 In3Ga 96 0.5 2.28 2.02", "97 In2Ga 97 1.0 1.74 1.74", "98 InGa2 98 1.2 2.17 2.17", "99 InGa2 72 2.5 0.08 none", "100 InGa3 100 1.3 1.78 1.47", "101 In2Ga2 101 0.7 2.54 2.54", "102 InGa2 102 1.1 1.59 1.38", "103 In3Ga 103 1.0 1.73 1.73", "104 In2Ga 104 0.4 1.38 1.05", "105 In2Ga 142 2.7 1.31 1.52", "106 In3Ga 128 2.5 0.66 1.93", "107 In2Ga 107 1.2 1.29 0.72", "108 Ga3 108 1.7 1.14 1.02", "109 InGa2 109 1.1 2.21 2.21", "110 In2Ga 110 1.0 0.55 0.55", "111 InGa2 111 1.0 2.88 2.42", "112 InGa2 112 1.1 1.97 1.58", "113 In2Ga 113 0.7 2.02 1.25", "114 InGa2 114 0.9 2.46 2.46", "115 In2Ga 115 1.3 1.62 1.62", "116 Ga3 148 2.1 1.26 1.75", "117 InGa2 91 2.4 1.57 none", "118 InGa2 118 1.3 1.25 1.12", "119 InGa3 119 0.6 1.00 0.78", "120 In2Ga 120 0.5 3.56 2.30", "121 InGa2 113 1.7 1.25 1.84", "122 InGa2 122 1.3 1.41 1.41", "123 In2Ga 123 0.9 1.81 1.81", "124 In4 103 2.0 1.98 2.82", "125 In3Ga 125 1.0 1.66 1.54", "126 InGa2 122 1.4 1.41 1.91", "127 In2Ga 127 1.2 1.18 1.15", "128 In3Ga 128 0.8 0.96 0.59", "129 In3Ga 129 1.0 2.83 2.83", "130 InGa2 130 0.7 2.03 2.03", "131 In4 131 0.9 0.98 0.84", "132 InGa2 132 1.0 3.13 2.08", "133 In2Ga 133 0.7 1.96 1.96", "134 In3Ga 134 0.5 2.00 1.33", "135 InGa2 135 1.1 1.21 1.21", "136 In2Ga 136 1.1 3.24 2.51", "137 Ga3 137 1.1 2.17 1.90", "138 In4 138 1.2 1.32 1.23", "139 In4 139 1.1 1.63 1.63", "140 In4 140 0.5 1.60 1.60", "141 Ga3 141 1.2 3.79 3.79", "142 InGa2 142 0.8 1.31 0.95", "143 In3Ga 143 0.6 2.31 2.02", "144 In3Ga 144 0.9 2.76 2.76", "145 In3Ga 145 1.4 1.92 1.92", "147 In2Ga 147 1.2 1.94 1.90", "148 In2Ga2 148 0.7 1.27 1.26", "149 InGa3 149 0.8 1.67 1.39", "150 InGa2 150 1.3 0.90 0.63", "151 InGa2 151 1.0 3.17 3.17", "152 In3Ga 152 0.9 3.11 3.11", "153 In3Ga 168 1.9 2.78 none", "154 InGa2 131 2.4 0.89 none", "155 In2Ga 155 1.1 0.95 0.95", "156 In2Ga 156 1.0 2.07 2.02", "157 In3Ga 157 1.2 1.22 1.01", "158 InGa2 158 1.0 2.11 1.27", "159 In2Ga 159 1.0 3.00 3.00", "160 InGa2 160 0.6 2.68 2.49", "161 InGa2 161 1.2 1.59 1.59", "162 In4 162 0.8 2.54 2.54", "163 InGa2 163 1.0 2.30 2.30", "164 In2Ga 164 1.2 0.47 0.31", "165 In3Ga 72 2.3 0.08 none", "166 InGa3 108 1.9 1.35 2.75", "167 InGa2 102 1.7 1.59 1.79", "168 In2Ga 168 0.8 2.47 2.47", "169 InGa2 169 0.4 1.80 1.80", "170 In2Ga 170 0.8 2.79 2.79", "171 In2Ga 171 0.9 2.82 2.82", "172 InGa2 172 1.1 3.70 3.70", "173 In4 173 0.9 2.39 2.39", "174 In2Ga 174 0.7 3.37 2.71", "175 InGa2 175 0.7 1.77 1.42", "176 In2Ga 176 1.2 1.65 1.65", "177 InGa2 177 0.7 2.33 2.33", "178 InGa2 178 1.3 2.10 2.10", "179 In3 179 0.5 2.37 2.37"], "after_a_plain_relaxation": {"mean_eV": 1.82, "standard_deviation_eV": 0.83, "mean_by_metals_eV": {"InGa3": "1.45 at 4 sites", "In2Ga2": "1.53 at 5 sites", "Ga3": "1.84 at 5 sites", "In4": "1.86 at 8 sites", "In2Ga": "1.87 at 28 sites", "In3Ga": "1.87 at 17 sites", "InGa2": "1.90 at 37 sites"}}}, "O_whose_plain_relaxation_failed_or_spanned_the_cell": {"InGa2": 1}, "cell's_gap_eV": {"r²SCAN": 1.75, "HSE06": 2.8, "DD-PBE0": 3.75, "HISS": 3.79, "HSE06, relaxed": 2.83}, "lowest_at_charge_+2": [{"site": "O 72 (In2Ga)", "its_metals_in_the_perfect_film_(and_how_many_O_each_has)": "Ga at 1.83 Å (5 O), In at 2.05 Å (5 O), In at 2.25 Å (6 O)", "film's_change": {"furthest_move": "In by 1.83 Å", "move_over_0.5_Å": "6 In, 4 O and 1 Ga", "bonds_broken": "9 In–O", "bonds_made": "11 In–O and 1 Ga–O"}, "atoms_within_3.5_Å_xyz": "O -0.01 -1.89 -0.19; Ga 0.12 -0.89 -1.69; O -0.16 0.89 -1.93; In 0.55 2.55 -0.72; In 0.08 -1.88 1.94; O -0.61 2.44 1.05; O -0.16 0.02 2.80; Ga -1.37 1.31 2.25; O 2.46 1.67 -0.49; O -2.82 0.43 1.52; O -1.48 -1.55 -2.51; In -2.20 -2.54 -0.66; O 1.53 -1.57 -2.64; O -2.12 -2.31 1.44", "formation_energy_eV": {"r²SCAN": 1.61, "HSE06": 1.73, "DD-PBE0": 2.56, "HISS": 2.72, "HSE06, relaxed": 1.83}, "notes": ["Here or in a minimum beside it the film itself has relaxed for good, for which 0.17 eV, from the search, was added to every method's energy."]}, {"site": "O 72 (In2Ga)", "its_metals_in_the_perfect_film_(and_how_many_O_each_has)": "Ga at 1.83 Å (5 O), In at 2.05 Å (5 O), In at 2.25 Å (6 O)", "film's_change": {"furthest_move": "In by 1.06 Å", "move_over_0.5_Å": "4 In and 1 O", "bonds_broken": "5 In–O and 1 Ga–O", "bonds_made": "6 In–O and 1 Ga–O"}, "atoms_within_3.5_Å_xyz": "Ga -0.02 -0.87 -1.47; O 0.47 -1.90 -0.09; O -0.15 0.90 -1.90; O -0.61 2.39 1.00; In -0.02 -1.86 1.92; In 0.56 2.56 -0.74; O -0.16 0.03 2.83; Ga -1.37 1.30 2.24; O -2.75 0.36 1.42; O 2.54 1.71 -0.59; O -1.59 -1.58 -2.20; O 1.32 -1.57 -2.63; O -2.12 -2.42 1.22", "formation_energy_eV": {"r²SCAN": 1.68, "HSE06": 1.78, "DD-PBE0": 2.61, "HISS": 2.77, "HSE06, relaxed": 1.87}}, {"site": "O 72 (In2Ga)", "its_metals_in_the_perfect_film_(and_how_many_O_each_has)": "Ga at 1.83 Å (5 O), In at 2.05 Å (5 O), In at 2.25 Å (6 O)", "film's_change": {"furthest_move": "In by 1.09 Å", "move_over_0.5_Å": "4 In and 1 O", "bonds_broken": "4 In–O", "bonds_made": "6 In–O and 1 Ga–O"}, "atoms_within_3.5_Å_xyz": "Ga 0.01 -0.87 -1.47; O 0.48 -1.94 -0.11; O -0.10 0.90 -1.90; O -0.57 2.37 1.00; In 0.21 -1.85 1.94; In 0.61 2.57 -0.74; O -0.09 0.02 2.82; Ga -1.32 1.28 2.24; O -2.73 0.37 1.43; O -1.55 -1.58 -2.20; O 2.59 1.74 -0.61; O 1.34 -1.58 -2.64; O -2.10 -2.41 1.22", "formation_energy_eV": {"r²SCAN": 1.75, "HSE06": 1.86, "DD-PBE0": 2.7, "HISS": 2.89, "HSE06, relaxed": 1.95}}], "lowest_at_charge_0,_from_228_starts": [{"site": "O 72 (In2Ga)", "trapped_electrons": {"of_the_highest_filled_level": "In with 3 O has 19% (and gains 0.65 e), Ga with 3 O has 17% (and gains 0.54 e)", "closest_of_those_metals": "In–Ga at 2.61 Å, against 3.01 in the perfect film"}, "film's_change": {"furthest_move": "O by 1.38 Å", "move_over_0.5_Å": "3 O and 3 In", "bonds_broken": "4 In–O and 1 Ga–O", "bonds_made": "3 In–O and 1 Ga–O"}, "atoms_within_3.5_Å_xyz": "Ga -0.06 -0.75 -1.42; In -0.39 -1.58 1.03; O -0.25 1.02 -1.96; O -0.59 2.41 1.00; O -0.23 -0.14 2.67; In 0.55 2.59 -0.78; Ga -1.34 1.28 2.21; O -2.77 0.37 1.41; O -1.60 -1.38 -2.31; O 1.50 -1.18 -2.48; O 2.53 1.77 -0.59; O 2.99 -1.26 -0.18", "formation_energy_eV": {"r²SCAN": 2.73, "HSE06": 2.49, "DD-PBE0": 2.54, "HISS": 2.86, "HSE06, relaxed": 2.45}}, {"site": "O 72 (In2Ga)", "trapped_electrons": {"of_the_highest_filled_level": "In with 3 O has 19% (and gains 0.65 e), Ga with 3 O has 17% (and gains 0.55 e)", "closest_of_those_metals": "In–Ga at 2.63 Å, against 3.01 in the perfect film"}, "film's_change": {"furthest_move": "O by 1.42 Å", "move_over_0.5_Å": "3 O and 2 In", "bonds_broken": "4 In–O and 2 Ga–O", "bonds_made": "4 In–O and 1 Ga–O"}, "atoms_within_3.5_Å_xyz": "Ga -0.07 -0.76 -1.41; In -0.36 -1.59 1.07; O -0.26 1.01 -1.94; O -0.59 2.41 1.00; O -0.23 -0.13 2.68; In 0.54 2.58 -0.78; Ga -1.34 1.28 2.21; O -2.75 0.37 1.39; O -1.63 -1.39 -2.27; O 2.53 1.75 -0.58; O 1.49 -1.19 -2.47; O 3.01 -1.30 -0.17", "formation_energy_eV": {"r²SCAN": 2.76, "HSE06": 2.5, "DD-PBE0": 2.55, "HISS": 2.86, "HSE06, relaxed": 2.51}, "notes": ["Here or in a minimum beside it the film itself has relaxed for good, for which 0.07 eV, from the search, was added to every method's energy."]}], "level_(+2/0)_from_the_conduction_edge_eV": {"r²SCAN": 0.56, "HSE06": 0.38, "DD-PBE0": -0.01, "HISS": 0.07, "HSE06, relaxed": 0.31}, "methods_agree_on_its_sign": false, "notes": ["The defect was undone at 48 minima of charge +2, and gains of up to 0.35 eV were added back at 14 of all 497."], "run_times": ["rough r²SCAN relaxations of a search, in our DFT code, 131 runs (179 atoms): 69 to 1,391 s each on 4 vCPUs (AMD EPYC, Intel Xeon).", "relaxations with a learned potential, and not DFT, 2 runs (179 atoms): 86 to 101 s each on one shared H100.", "anneals by molecular dynamics, and relaxations with a learned potential, and not DFT, 2 runs (179 atoms): 401 to 432 s each on one shared H100.", "r²SCAN single points at the search's sites, with the search for lower states, in our DFT code, 7 runs (179 atoms): 2,723 to 11,036 s each on 8 vCPUs (AMD EPYC, Intel Xeon).", "r²SCAN relaxation and single point, in our DFT code, 6 runs (179 atoms): 181 to 782 s each on 8 vCPUs (AMD EPYC, Intel Xeon).", "single points in HSE06, DD-PBE0, HISS, with the search for lower states, in our DFT code, 17 runs (179 atoms): 39 to 63 s each on one H100.", "HSE06 relaxation and single point, in our DFT code, 2 runs (179 atoms): 26 to 38 s each on one H100.", "r²SCAN relaxation and single point, in our DFT code (180 atoms): 14 s on one H200.", "single points in HSE06, DD-PBE0, HISS, with the search for lower states, in our DFT code (180 atoms): 44 s on one H200.", "HSE06 relaxation and single point, in our DFT code (180 atoms): 23 s on one H200.", "rough r²SCAN relaxations of a search, in our DFT code (180 atoms): 62 s on 8 vCPUs (AMD EPYC).", "single points in r²SCAN, HSE06, DD-PBE0, HISS, with the search for lower states, in our DFT code (180 atoms): 140 s on one H200.", "single points in HSE06, with the search for lower states, in our DFT code (180 atoms): 39 s on one H200.", "single points in HSE06, DD-PBE0, HISS, with the search for lower states, in our DFT code, 12 runs (179 atoms): 694 to 5,448 s each on 16 vCPUs (AMD EPYC, Intel Xeon).", "HSE06 relaxation and single point, in our DFT code, 4 runs (179 atoms): 568 to 1,608 s each on 16 vCPUs (AMD EPYC, Intel Xeon).", "the whole cell's rough r²SCAN force constants, by finite differences, in our DFT code, 11 runs (179 atoms): 7,408 to 18,480 s each on 4 vCPUs (AMD EPYC, Intel Xeon).", "r²SCAN saddle search and single point, in our DFT code, 23 runs (179 atoms): 228 to 1,368 s each on 8 vCPUs (AMD EPYC, Intel Xeon).", "HSE06 saddle search and single point, in our DFT code, 8 runs (179 atoms): 830 to 5,330 s each on 16 vCPUs (AMD EPYC, Intel Xeon).", "the whole cell's rough r²SCAN force constants, by finite differences, in our DFT code, 16 runs (179 atoms): 133 to 192 s each on one H100.", "HSE06 saddle search and single point, in our DFT code, 13 runs (179 atoms): 29 to 41 s each on one H100.", "the molecule O₂ in each method, in our DFT code (2 atoms): 256 s on 8 vCPUs (AMD EPYC)."]}